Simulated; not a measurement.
{"formula": "Ba2CaF8", "space_group": "Cm", "property": "electric field gradients and quadrupole couplings", "method": {"name": "r²SCAN", "program": "dft", "known_error": "In our tests on 74 crystals, none a known magnet or with a U, 83 quadrupole couplings lay typically 10% from the measured ones, but small ones can be far off, and in four salts with nearly degenerate d orbitals Fe's Mössbauer splittings were mostly 1.6 to 3 times too large."}, "notes": ["The gradients are for atoms at rest. Vzz is the tensor's principal value of largest size. A coupling is the size of eQVzz/h, for the isotope's tabulated quadrupole moment Q (Stone, IAEA, INDC(NDS)-0833, 2021). A site's number counts its element's sites in the structure's order.", "The gradients are those of the magnetic state, whose order, uneven filling of the orbitals or slight distortion can give a site a gradient or an asymmetry that the structure's symmetry forbids. Where it makes a site's atoms differ, the largest is given. An NQR line leaves out the hyperfine field of that order, which would split it.", "The remaining notes are on the crystal's structure and ground state.", "Where the moments lie on non-metals, the gap in r²SCAN can be far narrower than a hybrid functional's.", "r²SCAN can choose the wrong magnetic order, or give one to a crystal that really has none."], "caution": "Some of these results are doubtful; see the notes after them.", "structure": {"cell": {"a": 6.975, "b": 13.117, "c": 4.32, "beta": 121.5}, "sites": [["Ba", "4b", 0, 0.1659, 0], ["Ca", "2a", 0.449, 0, 0.8717], ["F", "2a", 0.2687, 0, 0.2197], ["F", "2a", 0.7816, 0, 0.9112], ["F", "4b", 0.012, 0.3215, 0.4846], ["F", "4b", 0.1953, 0.3589, 0.2685], ["F", "4b", 0.2399, 0.1449, 0.7045]], "relaxed_in": "r²SCAN", "starting_structure": "a calculated one from the Alexandria database"}, "values": {"sites": {"Ba": {"Vzz_1e21_V_per_m2": 4.57, "asymmetry": 0.29, "Vzz_axis": "at 64° to its shortest bond (to F)", "isotope": "137Ba", "quadrupole_coupling_size_MHz": 26.1, "highest_NQR_line_MHz": 13.2}, "Ca": {"Vzz_1e21_V_per_m2": 2.45, "asymmetry": 0.63, "isotope": "43Ca", "quadrupole_coupling_size_MHz": 2.42, "highest_NQR_line_MHz": 0.497}, "F1": {"Vzz_1e21_V_per_m2": 2.0, "asymmetry": 0.89}, "F2": {"Vzz_1e21_V_per_m2": -1.21, "asymmetry": 0.56}, "F3": {"Vzz_1e21_V_per_m2": 28.4, "asymmetry": 0.11}, "F4": {"Vzz_1e21_V_per_m2": 19.6, "asymmetry": 0.08}, "F5": {"Vzz_1e21_V_per_m2": 1.74, "asymmetry": 0.81}}}, "ground_state": {"method": "r²SCAN", "program": "dft", "energy_above_hull_meV_per_atom": 51, "magnetic_order": "ferromagnetic", "kind_of_order_is_decided_in_this_method": false}, "notes_on_the_results": {"notes": ["Where the asymmetry is near 1, Vzz's sign and axis say little.", "The remaining notes are on the crystal's structure and ground state.", "The magnetic order is undecided, since the lowest states are too close to rank with confidence."]}, "run_times": {"this_property": ["r²SCAN single point with electric field gradients (11 atoms, 240 k-points, spin-polarised): 23 s on 16 vCPUs (AMD EPYC)."]}}